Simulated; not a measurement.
{"formula": "Hf5Ir3", "space_group": "P6_122", "property": "Mössbauer parameters", "of": {"nucleus": "193Ir"}, "method": {"name": "r²SCAN", "program": "dft", "known_error": "These runs use's own PAW data, which differ from the ground state's."}, "notes": ["Spin–orbit coupling is left out, which can move the gradients at and beside Hf and Ir. In our tests it moved some heavy elements' by next to nothing, and Bi's in Bi₂Se₃ by over half.", "Where the asymmetry is near 1, the signs and Vzz's axis say little."], "values": {"sites": {"Ir1": {"isomer_shift_mm_per_s": 1.69, "quadrupole_splitting_mm_per_s": -1.67, "Vzz_1e21_V_per_m2": -9.69, "asymmetry": 0.86, "Vzz_axis": "at 76° to its shortest bond (to Hf)"}, "Ir2": {"isomer_shift_mm_per_s": 2.22, "quadrupole_splitting_mm_per_s": -4.21, "Vzz_1e21_V_per_m2": -25.2, "asymmetry": 0.73, "Vzz_axis": "towards a neighbouring Hf"}}, "mean_isomer_shift_mm_per_s": 2.04}, "structure": {"cell": {"a": 7.881, "c": 16.922}, "sites": [["Hf", "6a", 0.2497, 0, 0], ["Hf", "6b", 0.3793, 0.7586, 0.25], ["Hf", "6b", 0.6564, 0.3128, 0.25], ["Hf", "12c", 0.0105, 0.2374, 0.9922], ["Ir", "6a", 0.6209, 0, 0], ["Ir", "12c", 0.0273, 0.4193, 0.1906]], "relaxed_in": "r²SCAN", "starting_structure": "a calculated one from the Materials Cloud three-dimensional crystals database, as copied in the data set Massive Atomic Diversity"}, "ground_state": {"method": "r²SCAN", "program": "dft", "energy_above_hull_meV_per_atom": 4, "magnetic_order": "none"}, "notes_on_the_results": {"notes": ["The parameters are for atoms at rest. Velocities are for the γ ray of 73 keV. The splitting has the sign of eQVzz, for the ground level's tabulated quadrupole moment Q of +751 mb (Stone, IAEA, INDC(NDS)-0833, 2021). A site's number counts its element's sites in the structure's order.", "By Löwdin's projections in the DFT code, Ir1's d orbitals hold 7.95 electrons, and dxy + dx²−y² − (dxz + dyz)/2 − dz² is +0.03, with z along the axis of Vzz; Ir2's d orbitals hold 7.97 electrons, and dxy + dx²−y² − (dxz + dyz)/2 − dz² is +0.01, with z along the axis of Vzz. These counts move charge from anions to cations, so they compare only between sites with like neighbours, and to about 0.03 electron. A positive imbalance makes Vzz more positive, but uneven p orbitals, which aren't counted, often outweigh it.", "The isomer shift is against Ir metal, from the density at the nucleus by a straight line that is fitted to the measured shifts of 7 sites. So few sites make the known error itself unsure, and five of them are complex ions, which we calculated in salts of our own choice."]}, "run_times": {"this_property": ["r²SCAN single point with electric field gradients (48 atoms, 147 k-points): 3.4 min on 16 vCPUs (Intel Xeon).", "r²SCAN single point with electric field gradients on a coarser k-mesh as a check (48 atoms, 81 k-points): 91 s on 16 vCPUs (Intel Xeon).", "r²SCAN single point (48 atoms, 147 k-points): 8.2 min on 16 vCPUs (Intel Xeon).", "Together these used 3.5 vCPU-hours."]}}